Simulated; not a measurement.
{"formula": "C16H26Cl2CoN2O2", "space_group": "P-1", "property": "orbital make-up of the electronic states", "method": {"name": "r²SCAN+rVV10, with Löwdin's projections of the states", "program": "our DFT code", "known_error": "In our tests on 61 crystals, our DFT code and VASP agreed within 0.05 eV on a centre and 1 point on a share nine times in ten, but another choice of orbitals often changes a share by 10 to 60% of itself, and typically moves a centre by 0.1 eV, or by 0.3 for an early metal's d and 0.7 for a metal's p."}, "notes": ["Our DFT code projects the states on free atoms' orbitals, made orthogonal by Löwdin's method, and our own script averages over energy, so counts and shares are approximate.", "A shell's centre is the mean energy of the middle 80% of its filled states, over all its element's atoms, and its marks are the means around their 10% and 90% points. Its count includes its share of the bonds, so a formally empty shell has one too.", "Energies are from the valence-band top, and states are counted down to −12 eV. A shell may have gaps between its marks, so its centre is a mean and needn't be a level. Weight in a distant band can pull a mark far out, and the centre too.", "The shares of the highest filled and the lowest empty state are means over any states that are degenerate with them. Those within 0.3 eV can differ, since a flatter band nearby can outweigh that state.", "The rest of the states lies in shells that aren't named, such as most elements' outer s, or in no orbital, as between the atoms. Most metals' empty p shells aren't projected on, so their neighbours' counts and shares take in part of that weight.", "The remaining notes are on the crystal's structure and ground state.", "Without a U, the gap in r²SCAN+rVV10 of a compound with moments on an open d shell can be several times too narrow.", "r²SCAN+rVV10 can choose the wrong magnetic order, or give one to a crystal that really has none."], "caution": "Some of these results are doubtful; see the notes after them.", "structure": {"cell": {"a": 5.732, "b": 6.688, "c": 12.047, "alpha": 87.43, "beta": 82.89, "gamma": 72.53}, "sites": [["N", "2i", 0.2278, 0.7437, 0.0906], ["H", "2i", 0.0214, 0.7562, 0.5311], ["H", "2i", 0.1177, 0.3894, 0.7938], ["H", "2i", 0.0965, 0.7644, 0.7665], ["H", "2i", 0.2033, 0.6139, 0.0581], ["H", "2i", 0.2169, 0.385, 0.587], ["H", "2i", 0.3596, 0.8887, 0.4414], ["H", "2i", 0.3478, 0.5872, 0.825], ["H", "2i", 0.4037, 0.747, 0.0657], ["H", "2i", 0.3605, 0.2603, 0.3004], ["H", "2i", 0.3825, 0.9075, 0.6385], ["H", "2i", 0.4335, 0.8757, 0.8881], ["H", "2i", 0.4623, 0.8775, 0.2359], ["H", "2i", 0.4656, 0.6313, 0.6223], ["Co", "1a", 0, 0, 0], ["C", "2i", 0.0134, 0.3311, 0.741], ["C", "2i", 0.0658, 0.7513, 0.441], ["C", "2i", 0.068, 0.3273, 0.6255], ["C", "2i", 0.1779, 0.7426, 0.209], ["C", "2i", 0.2553, 0.826, 0.3905], ["C", "2i", 0.3128, 0.8212, 0.275], ["C", "2i", 0.2846, 0.7409, 0.7844], ["C", "2i", 0.4535, 0.7567, 0.6799], ["O", "2i", 0.2693, 0.9012, 0.8635], ["Cl", "2i", 0.2311, 0.237, 0.0441]], "relaxed_in": "r²SCAN+rVV10", "starting_structure": "a measured one from the Crystallography Open Database"}, "values": {"filled_shells": {"N 2p": {"electrons_per_atom": 4.1, "centre_eV": -6.44, "lower_mark_eV": -9.6, "upper_mark_eV": -2.1}, "H 1s": {"electrons_per_atom": 0.6, "centre_eV": -6.3, "lower_mark_eV": -10.6, "upper_mark_eV": -3.6}, "Co 3d": {"electrons_per_atom": 7.3, "centre_eV": -1.87, "lower_mark_eV": -4.5, "upper_mark_eV": -0.1}, "C 2p": {"electrons_per_atom": 2.9, "centre_eV": -5.32, "lower_mark_eV": -9.6, "upper_mark_eV": -1.7}, "O 2p": {"electrons_per_atom": 4.8, "centre_eV": -5.51, "lower_mark_eV": -9.5, "upper_mark_eV": -2.3}, "Cl 3p": {"electrons_per_atom": 5.7, "centre_eV": -2.51, "lower_mark_eV": -3.9, "upper_mark_eV": -1.6}}, "shares_within_0.3_eV_of_the_valence_band_top_percent": {"Co 3d": 68, "C 2p": 11, "N 2p": 9, "Cl 3p": 7, "O 2p": 2, "H 1s": 1, "the rest": 2}, "shares_within_0.3_eV_of_the_conduction_band_bottom_percent": {"Co 3d": 94, "O 2p": 2, "Cl 3p": 1, "H 1s": 1, "C 2p": 1, "the rest": 1}, "shares_of_the_highest_filled_state_percent": {"C 2p": 31, "N 2p": 26, "Co 3d": 23, "Cl 3p": 12, "O 2p": 3, "the rest": 4}, "shares_of_the_lowest_empty_state_percent": {"Co 3d": 94, "O 2p": 2, "H 1s": 1, "Cl 3p": 1, "the rest": 1}, "other_spins_edge_below_the_valence_band_top_eV": 0.05, "other_spins_edge_above_the_conduction_band_bottom_eV": 1.64, "top_and_bottom_have_opposite_spins": true}, "ground_state": {"method": "r²SCAN+rVV10", "program": "our DFT code", "energy_above_hull_meV_per_atom": 126, "magnetic_order": "ferromagnetic", "kind_of_order_is_decided_in_this_method": false}, "notes_on_the_results": {"notes": ["What a shell has below the lowest energy that is counted, as in the 2s bands of N, O and F, is left out, so its count can be short. That limit may run through a band here, so the marks and centres of H 1s may depend on it.", "The remaining notes are on the crystal's structure and ground state.", "Its volume ends 5% smaller than in the measured structure from which it began. The calculation leaves out thermal and zero-point expansion.", "The magnetic order is undecided, since the lowest states are too close to rank with confidence.", "The gap depends on the order: in r²SCAN+rVV10 and on the same k-points, another state, with opposed spins and no net moment, has a gap that is 0.10 eV wider."]}, "run_times": {"this_property": ["Our DFT code, r²SCAN+rVV10 single point with density of states (49 atoms, 60 k-points, 450-point k-mesh for the density of states, spin-polarised): 4.2 min on 16 vCPUs (Intel Xeon)."]}}